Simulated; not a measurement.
{"formula": "LaYAu4", "space_group": "C2/m", "property": "orbital make-up of the electronic states", "method": {"name": "r²SCAN, with Löwdin's projections of the states", "program": "our DFT code", "known_error": "In our tests on 61 crystals, our DFT code and VASP agreed within 0.05 eV on a centre and 1 point on a share nine times in ten, but another choice of orbitals often changes a share by 10 to 60% of itself, and typically moves a centre by 0.1 eV, or by 0.3 for an early metal's d and 0.7 for a metal's p."}, "notes": ["Our DFT code projects the states on free atoms' orbitals, made orthogonal by Löwdin's method, and our own script averages over energy, so counts and shares are approximate.", "A shell's centre is the mean energy of the middle 80% of its filled states, over all its element's atoms, and its marks are the means around their 10% and 90% points. Its count includes its share of the bonds, so a formally empty shell has one too.", "Energies are from the Fermi level, and states are counted down to −12 eV, or −17 for La 5d and Y 4d. A shell may have gaps between its marks, so its centre is a mean and needn't be a level. Weight in a distant band can pull a mark far out, and the centre too.", "Densities of states are of both spins, and are converged to about 5%, except beside narrow peaks and in dips. Those at the Fermi level are averaged over about 0.1 eV, so beside a steep edge they take in its tail.", "The d shells of La and Y are wide enough to take in part of the neighbours' states, so their weight in the filled states and at the Fermi level can be too high.", "The f shell of La is empty in the free atom, so its count is mixed in from other states, and its weight in the filled states and at the Fermi level depends much on the projection.", "These states are calculated without spin–orbit coupling, which would split Au 5d."], "caution": "Some of these results are doubtful; see the notes after them.", "values": {"filled_shells": {"La 5d": {"electrons_per_atom": 2.3, "centre_eV": -2.9, "lower_mark_eV": -6.0, "upper_mark_eV": -0.4}, "La 4f": {"electrons_per_atom": 0.2, "centre_eV": -2.72, "lower_mark_eV": -5.6, "upper_mark_eV": -0.2}, "Y 4d": {"electrons_per_atom": 2.2, "centre_eV": -3.12, "lower_mark_eV": -6.1, "upper_mark_eV": -0.4}, "Au 5d": {"electrons_per_atom": 9.6, "centre_eV": -4.81, "lower_mark_eV": -5.9, "upper_mark_eV": -3.6}}, "states_at_the_fermi_level_per_eV_per_atom": 0.45, "mean_states_per_eV_per_atom_in_ranges_from_the_fermi_level": {"−1.5 to 0 eV": 0.31, "−0.3 to 0 eV": 0.42, "0 to 0.3 eV": 0.44, "0 to 1.5 eV": 0.58}, "shares_at_the_fermi_level_percent": {"Y 4d": 25, "La 5d": 25, "Au 5d": 6, "La 4f": 4, "the rest": 40}, "states_at_the_fermi_level_per_eV_per_atom_of_its_element": {"La 5d": 0.67, "La 4f": 0.11, "Y 4d": 0.67, "Au 5d": 0.043}}, "structure": {"cell": {"a": 9.552, "b": 3.898, "c": 7.721, "beta": 108.36}, "sites": [["La", "2a", 0, 0, 0], ["Y", "2c", 0, 0, 0.5], ["Au", "4i", 0.3338, 0, 0.6678], ["Au", "4i", 0.3428, 0, 0.2087]], "relaxed_in": "r²SCAN", "starting_structure": "a calculated one from the Alexandria database"}, "ground_state": {"method": "r²SCAN", "program": "our DFT code", "energy_above_hull_meV_per_atom": 40, "magnetic_order": "none"}, "notes_on_the_results": {"notes": ["Within 1.5 eV of the Fermi level the density of states, per eV and atom and averaged over about 0.1 eV, is highest (0.96) at the upper end of that range. Within 1.5 eV of the Fermi level it is lowest (0.18) at −1.10 eV.", "The rest of the states lies in shells that aren't named, such as most elements' outer s, or in no orbital, as between the atoms. At the Fermi level it is so large that the named shells are a poor description. Most metals' empty p shells aren't projected on, so their neighbours' counts and shares take in part of that weight."]}, "run_times": {"this_property": ["Our DFT code, r²SCAN single point with density of states (6 atoms, 500 k-points, 2,916-point k-mesh for the density of states): 33 s on 16 vCPUs (AMD EPYC)."]}}